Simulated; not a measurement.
{"formula": "YCo4Sn4Ge2", "space_group": "I-42m", "property": "plasma frequency and Fermi velocity", "method": {"name": "r²SCAN", "program": "The DFT code and BoltzTraP2 26.3.1", "known_error": "In our tests on 28 metals, its plasma frequencies missed the measured ones by 13% in the median and were mostly too high, most of all in the magnets Fe and FeSn, at 1.7 and 2.6 times the measured."}, "notes": ["BoltzTraP2 interpolated the bands from 288 irreducible k-points. The sums over the Fermi surface are at 300 K, without spin–orbit coupling. The plasma frequency is Drude's, unscreened. All electrons are taken to have one mean free path λ, which isn't calculated. Correlations that make electrons heavier are left out.", "These are the figures of the magnetic order that is given, and can change much with that order.", "The remaining notes are on the crystal's structure and ground state.", "r²SCAN puts the magnetic metals Cr, Fe and Co too low in energy beside many of their compounds, so one that has been made can seem unstable, most of all where that element is among its competing phases. r²SCAN puts grey tin, the reference for Sn, about 0.1 eV per atom too far below white tin, the metal (against the real difference in Mehl et al., arXiv:2010.07168). So a metal's formation energy can be about 0.1 eV too high for each Sn atom, as our fit to measured intermetallics also finds, with a wide scatter. That changes its energy above the hull only where elemental Sn is a competing phase."], "caution": "The crystal's structure or ground state is in some doubt; see the notes after the results.", "values": {"plasma_frequency_eV": 3.16, "rms_fermi_velocity_1e5_m_per_s": 4.04, "resistivity_times_mean_free_path_1e-16_ohm_m2": 21.0, "lowest_plasma_frequency_eV": 2.7, "highest_plasma_frequency_eV": 3.37, "resistivity_times_mean_free_path_along_best_axis_1e-16_ohm_m2": 18.9, "resistivity_times_mean_free_path_along_worst_axis_1e-16_ohm_m2": 27.3, "spin_polarisation_of_current_percent": 42}, "structure": {"cell": {"a": 6.352, "c": 9.475}, "sites": [["Y", "2a", 0, 0, 0], ["Co", "8i", 0.1805, 0.1805, 0.4307], ["Sn", "8i", 0.1771, 0.1771, 0.7055], ["Ge", "4c", 0, 0.5, 0]], "relaxed_in": "r²SCAN", "starting_structure": "a calculated one from the Open Quantum Materials Database"}, "ground_state": {"method": "r²SCAN", "program": "dft", "energy_above_hull_meV_per_atom": 90, "magnetic_order": "ferromagnetic"}, "notes_on_the_results": {"notes": ["The plasma frequency is 3.37 eV in the ab plane and 2.70 along c, with a root mean square of 3.16.", "The resistivity times λ is 18.9 × 10⁻¹⁶ Ω m² in the ab plane and 27.3 along c, with a harmonic mean of 21.0.", "The mean plasma frequency is 2.66 eV for the majority spin and 1.71 eV for the minority spin, which add in squares. In these sums the two spins have 0.24 and 0.17 states per eV and atom, with root-mean-square velocities of 4.45 and 3.38 × 10⁵ m/s. With one relaxation time, the current's spin polarisation is 42%, in favour of the majority spin.", "The remaining notes are on the crystal's structure and ground state.", "DFT often gives a metal weak moments that the real one lacks, so this one's may not be real."]}, "run_times": {"this_property": ["r²SCAN single point with band energies, 5 runs (11 atoms, 8×8×8 k-mesh, spin-polarised): from 34 s (bands at 50 k-points) to 73 s (bands at 320 k-points) on 16 vCPUs (AMD EPYC), summing to 4.5 min.", "BoltzTraP2, band interpolation and Boltzmann transport, 3 runs (11 atoms, 10 bands): from 9 s (114 irreducible k-points) to 11 s (50 irreducible k-points) on 4 vCPUs (AMD EPYC), summing to 30 s.", "Together these used 73 vCPU-minutes."]}}